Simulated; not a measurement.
{"formula": "CsAg2Cl3", "space_group": "Immm", "property": "spin–orbit splittings at the band edges", "method": {"name": "r²SCAN with spin–orbit coupling", "program": "dft", "known_error": "In our tests on 11 semiconductors with no atom heavier than tellurium, r²SCAN's split-off energies were typically 5% under the measured ones (in Carrier and Wei, arXiv:cond-mat/0403409), while its gaps are usually too narrow, and its spin splittings have had only one test against measurement (Sakano et al., arXiv:1205.3005)."}, "notes": ["The bands, and so the gap, were made self-consistent with spin–orbit coupling, with no atom moved.", "The crystal has an inversion, which with time reversal keeps every level twofold, so no band's spins are split.", "Coordinates of k are in the reciprocal axes of the conventional cell.", "The remaining notes are on the crystal's structure and ground state.", "r²SCAN+rVV10 puts Cu's and Ag's filled d levels too high, so such a compound's gap is typically 1 to 2 eV too narrow, and can close."], "structure": {"cell": {"a": 4.416, "b": 5.539, "c": 13.489}, "sites": [["Cs", "2a", 0, 0, 0], ["Ag", "4i", 0, 0, 0.3099], ["Cl", "2c", 0.5, 0.5, 0], ["Cl", "4j", 0.5, 0, 0.2042]], "relaxed_in": "r²SCAN+rVV10", "starting_structure": "a calculated one, made by putting other elements into a structure from the Materials Project or the Crystallography Open Database and relaxing it with the learned potential PET-OMat"}, "values": {"r²SCAN_gap_without_the_coupling_eV": 2.09, "r²SCAN_gap_with_the_coupling_eV": 2.08, "valence_top_at": "zone-boundary point k = (0.5, 0.5, 0)", "conduction_bottom_at": "Γ", "valence_spin_splitting_meV": 0, "valence_spin_splitting_coefficient_α_eV_Å": 0, "conduction_spin_splitting_meV": 0, "conduction_spin_splitting_coefficient_α_eV_Å": 0}, "ground_state": {"method": "r²SCAN+rVV10", "program": "dft", "energy_above_hull_meV_per_atom": 7, "magnetic_order": "none"}, "notes_on_the_results": {"notes": ["Without the coupling, neither edge is a threefold level that lies clear of the other bands, so no split-off energy is given."]}, "run_times": {"this_property": ["r²SCAN single point, 2 runs (6 atoms): 5 s (64 k-points) and 7 s (240 k-points) on 4 vCPUs (AMD EPYC).", "r²SCAN single point with band energies, 2 runs (6 atoms, 64 k-points): 6 s (bands at 18 k-points) and 9 s (bands at 79 k-points) on 4 vCPUs (AMD EPYC).", "r²SCAN+SOC single point with band energies (6 atoms, 64 k-points, with a search for the band edges over many further k-points): 8 s on 16 vCPUs (AMD EPYC).", "Together these used 3.9 vCPU-minutes."]}}